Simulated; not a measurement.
{"formula": "SiO2", "space_group": "P3_221", "property": "Pockels effect", "method": {"name": "r²SCAN perturbation theory for χ⁽²⁾, the Raman tensors, the Born charges and the vibrations at Γ, in a clamped cell at 0 K and at low optical frequency", "program": "The DFT code, with our own scripts for combining those by Veithen, Gonze and Ghosez's formula", "known_error": "In our tests on ten bulk crystals with gaps over 1.5 eV in r²SCAN, a main entry was typically 16% from the measured one and 0.6 to 1.3 times it, but three or four times off against films of AlN and GaN, and other entries were rougher."}, "notes": ["r is in Voigt's notation, with x along a and z along c. Symmetry gives the entries that aren't listed, and all change sign in the inverted crystal.", "Each largest value is over all polarisations of the light and directions of the field. The field's sense, which isn't given, is the one that makes r positive, and its parts' signs follow that.", "A field E changes the refractive index n by −n³rE/2.", "The remaining notes are on the crystal's structure and ground state.", "The gap in r²SCAN is typically 20 to 30% too narrow, by our tests."], "values": {"largest_r_pm_per_V": 0.3, "largest_n3r_pm_per_V": 1.11, "largest_n3r_over_the_permittivity_along_the_field_pm_per_V": 0.25, "of_the_largest_r": {"light_polarised": "at θ = 76° from z and φ = 30° from x", "field": "along b", "electrons_part_pm_per_V": 0.23, "ions_part_pm_per_V": 0.07, "clamped_permittivity_along_the_field": 4.4, "vibrations_that_give_most": [{"frequency_cm-1": 390, "part_pm_per_V": 0.11, "kinetic_energy": "70% on O and 30% on Si"}, {"frequency_cm-1": 1072, "part_pm_per_V": -0.08, "kinetic_energy": "76% on O and 24% on Si"}, {"frequency_cm-1": 448, "part_pm_per_V": 0.05, "kinetic_energy": "80% on O and 20% on Si"}]}, "r_pm_per_V": {"r11": -0.28, "r41": -0.07}, "electrons_parts_pm_per_V": {"r11": -0.24, "r41": 0.0}, "ions_parts_pm_per_V": {"r11": -0.04, "r41": -0.07}, "refractive_indices_for_light_polarised": {"across c": 1.54, "along c": 1.549}}, "measured": ["Measured: refractive index 1.55 (quartz, single crystal, in the basal plane, visible).", "Measured: refractive index 1.544 (α-quartz, along c, electronic long-wavelength limit, extrapolated from dispersion).", "Measured: refractive index 1.54 (quartz, at 550 nm, in the basal plane, 300 K).", "Measured: refractive index 1.55 (quartz, along c, typical value).", "Measured: refractive index 1.46 (quartz, single crystal, at 4300 nm, in the basal plane).", "Measured: refractive index 1.552 (low quartz (β-quartz in the source's naming), at 589 nm, along c)."], "structure": {"cell": {"a": 4.922, "c": 5.417}, "sites": [["Si", "3a", 0.4692, 0, "2/3"], ["O", "6c", 0.1446, 0.7313, 0.5485]], "relaxed_in": "r²SCAN", "starting_structure": "a measured one from the Crystallography Open Database"}, "ground_state": {"method": "r²SCAN", "program": "dft", "energy_above_hull_meV_per_atom": 0, "magnetic_order": "none"}, "notes_on_the_results": {"notes": ["The electrons' response keeps r²SCAN's own gap, which is about 6.6 eV on its k-mesh, though a mesh can miss the band edges. The cell is clamped, as above its acoustic resonances, so the part that a piezoelectric strain adds is left out.", "The product n³r is largest for about the same light and field as r.", "The ratio of n³r to the clamped permittivity along the field is largest for about the same light and field as r."]}, "run_times": {"this_property": ["r²SCAN DFPT Raman tensors and χ⁽²⁾ with their ground state (9 atoms, 48 k-points, 4×4×4 k-mesh for the field's response in a reduced basis): 99 s on 16 vCPUs (AMD EPYC).", "r²SCAN DFPT Γ-point phonons, permittivity and Born charges with their ground state (9 atoms, 5×5×5 k-mesh): 54 s on 16 vCPUs (Intel Xeon).", "Together these used 41 vCPU-minutes."]}}